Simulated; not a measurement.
{"formula": "K2NaLiS2", "space_group": "Ibam", "property": "Bader charges", "method": {"name": "r²SCAN, with Bader's analysis of the density", "program": "our DFT code", "known_error": "In our tests on over 100 crystals, our DFT code's and VASP's mean charges of an element differed by 0.01 e in the median, and by about 0.3 e at most, in perchlorates, where our DFT code's match a calculation with all the electrons."}, "notes": ["A Bader charge is not an oxidation state: in a salt it's usually smaller, and in an alloy it also counts how the atoms share the space.", "Our own script averages the atoms' charges, and gives any maximum of the density on a bond between two like atoms of a non-metal or metalloid to those atoms.", "The remaining notes are on the crystal's structure and ground state.", "The gap in r²SCAN is typically 20 to 30% too narrow, by our tests."], "values": {"mean_charges_e": {"K": 0.79, "Na": 0.81, "Li": 0.88, "S": -1.63}, "mean_basin_volumes_Å3": {"K": 22.6, "Na": 9.2, "Li": 3.8, "S": 41.9}}, "structure": {"cell": {"a": 6.369, "b": 14.194, "c": 6.288}, "sites": [["K", "8j", 0.2451, 0.3268, 0], ["Na", "4a", 0, 0, 0.25], ["Li", "4b", 0.5, 0, 0.25], ["S", "8j", 0.2284, 0.6008, 0]], "relaxed_in": "r²SCAN", "starting_structure": "a calculated one from the Alexandria database"}, "ground_state": {"method": "r²SCAN", "program": "our DFT code", "energy_above_hull_meV_per_atom": 16, "magnetic_order": "none"}, "run_times": {"this_property": ["Our DFT code, r²SCAN single point with Bader charges (12 atoms, 147 k-points): 16 s on 4 vCPUs (Intel Xeon)."]}}